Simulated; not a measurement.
{"formula": "NaGdCu6O8", "space_group": "Pm-3", "property": "Bader charges", "method": {"name": "r²SCAN+U (U = 3 eV on Cu), with Bader's analysis of the density", "program": "our DFT code", "known_error": "In our tests on over 100 crystals, our DFT code's and VASP's mean charges of an element differed by 0.01 e in the median, and by about 0.3 e at most, in perchlorates, where our DFT code's match a calculation with all the electrons."}, "notes": ["A Bader charge is not an oxidation state: in a salt it's usually smaller, and in an alloy it also counts how the atoms share the space.", "Our own script averages the atoms' charges, and gives any maximum of the density on a bond between two like atoms of a non-metal or metalloid to those atoms.", "The remaining notes are on the crystal's structure and ground state.", "In our tests on ten oxides and oxychlorides of divalent Cu, the gap in r²SCAN with a U missed measured ones by 0.4 eV on average, and was from 1.0 too narrow to 0.4 too wide.", "r²SCAN+U can choose the wrong magnetic order, or give one to a crystal that really has none."], "caution": "The crystal's structure or ground state is in some doubt; see the notes after the results.", "values": {"mean_charges_e": {"Na": 0.88, "Gd": 2.12, "Cu": 1.06, "O": -1.17}, "mean_basin_volumes_Å3": {"Na": 7.1, "Gd": 12.8, "Cu": 10.3, "O": 11.2}}, "structure": {"cell": {"a": 5.556}, "sites": [["Na", "1a", 0, 0, 0], ["Gd", "1b", 0.5, 0.5, 0.5], ["Cu", "6f", 0.2418, 0, 0.5], ["O", "8i", 0.2531, 0.2531, 0.2531]], "relaxed_in": "r²SCAN+U (U = 3 eV on Cu)", "starting_structure": "a calculated one, made by putting other elements into a structure from the Materials Project or the Crystallography Open Database and relaxing it with the learned potential PET-OMat"}, "ground_state": {"method": "r²SCAN+U", "program": "our DFT code", "energy_above_hull_meV_per_atom": 20, "magnetic_order": "antiferromagnetic"}, "notes_on_the_results": {"notes": ["The remaining notes are on the crystal's structure and ground state.", "In its magnetic order, a distortion strains the crystal by up to 0.5% and shifts atoms by up to 0.04 Å, which is averaged out in the structure that is given."]}, "run_times": {"this_property": ["Our DFT code, r²SCAN+U single point with Bader charges (32 atoms, 120 k-points, spin-polarised): 4.2 min on 16 vCPUs (Intel Xeon)."]}}